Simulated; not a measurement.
{"formula": "Fe3Sn2", "space_group": "R-3m", "property": "sound speeds, the Debye temperature, and rough estimates of the thermal conductivity", "method": {"name": "Christoffel's equation for sound, starting from the crystal as relaxed in vdW-DF3-opt2", "program": "VASP 6.6.1", "run_in": "vdW-DF3-opt2", "by_quantity": ["Debye temperature, longitudinal speed of sound, transverse speed of sound: vdW-DF3-opt2, from the elastic constants"], "in_general": "The elastic constants, from strained cells in the ground state's own method, give the speeds and the Debye temperature. Cahill's model gives the conductivity of a glass, and Slack's formula a rough one for the crystal, with no scattering calculated and the anharmonicity guessed from Poisson's ratio. In our test on 51 measured crystals, with r²SCAN's elastic constants, Slack's was typically off by a factor of 2.6, either way. The ground state's own program gives the stresses. Our own scripts fit the elastic constants to them, and apply the published formulas."}, "structure": {"cell": {"a": 5.287, "c": 19.592}, "sites": [["Fe", "18h", 0.1594, 0.8406, 0.4471], ["Sn", "6c", 0, 0, 0.105], ["Sn", "6c", 0, 0, 0.3306]], "relaxed_in": "vdW-DF3-opt2", "starting_structure": "a calculated one from the Materials Project"}, "values": {"longitudinal_sound_speed_of_a_polycrystal_in_km/s": 4.77, "shear_sound_speed_of_a_polycrystal_in_km/s": 2.67, "Debye_mean_of_the_sound_speeds_in_km/s": 2.96, "highest_sound_speed_in_any_direction_in_km/s": 5.03, "lowest_sound_speed_in_any_direction_in_km/s": 2.42, "acoustic_impedance_of_a_polycrystal_in_MRayl": 40.6, "Debye_temperature_from_the_elastic_constants_in_K": 351, "least_lattice_thermal_conductivity_at_300_K_by_Cahill's_model_in_W/(m_K)": 0.82, "lattice_thermal_conductivity_at_300_K_by_Slack's_formula_in_W/(m_K)": null}, "notes_on_the_results": {"notes": ["Sound, from the elastic constants by VASP's vdW-DF3-opt2: in a polycrystal 4.77 km/s lengthwise and 2.67 in shear, from a bulk modulus of 113 GPa, a shear modulus of 60.5 GPa and a density of 8.51 g/cm³. Its acoustic impedance is 40.6 MRayl.", "The three waves' speeds in km/s are 5.00, 2.79 and 2.42 along a; 4.64, 2.61 and 2.61 along c. Over all directions they range from 2.42 to 5.03.", "Debye temperature: 351 K, from a mean speed of 2.96 km/s, which is over the single crystal's directions and weights the slowest waves most.", "Cahill's model gives 0.82 W/(m K) at 300 K for the conductivity that its lattice would have as a glass, which is roughly the least that it could have.", "In vdW-DF3-opt2 it is a metal, whose electrons carry and scatter heat, so Slack's estimate is left out."]}, "run_times": {"this_calculation": ["The learned potential PET-OMat, finite-difference Hessian to precondition DFT's relaxation, 5 runs (10 atoms): 12 s each on 4 vCPUs (Intel Xeon), summing to 60 s.", "VASP, vdW-DF3-opt2 relaxation in a fixed cell for the elastic constants, 5 runs (10 atoms, 11×11×11 k-mesh, spin-polarised): from 19 min (2 steps) to 3.4 h (3 steps) on 16 vCPUs, summing to 13 h.", "Together these used 203 vCPU-hours."]}}